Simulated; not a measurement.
{"formula": "Na5Hf2F13", "space_group": "C2/m", "property": "point defect", "of": {"defect": "Pr on Na's site", "site": ["Na", "2a", 0, 0, 0]}, "method": {"name": "DD-RSH-CAM supercell at one k-point, with the atoms held where r²SCAN left them after a search in PBEsol, and corrected for its size, with the 4f electrons of Pr held in the core, as many as Pr³⁺ has", "program": "VASP 6.6.1, with our DFT code for the band gap and the permittivities, and pydefect 0.10.1 for the correction", "known_error": "This sort of defect wasn't checked systematically, but donors' levels deeper than 0.1 eV were 0.4 eV from measured ones on average, and anion vacancies' 0.2 eV; any level at which the 4f shell of Pr gains or loses an electron is missing, and so is any charge that needs one."}, "notes": ["The 4f electrons of Pr are held in the core, so any band edge, level or trapping that they would bring is left out.", "Only the nearest neighbours are listed, so longer bonds may be left out.", "The remaining notes are on the crystal's structure and ground state.", "The gap of a halide in r²SCAN is typically 25 to 35% too narrow, by our tests."], "caution": "Some of these results are doubtful; see the notes after them.", "values": {"host_band_gap_eV": 13.54, "stable_charges": [2, 1, 0, -1, -2, -3], "transition_levels": [{"charges": "+2/+1", "above_valence_band_eV": 10.59, "below_conduction_band_eV": 2.96}, {"charges": "+1/0", "above_valence_band_eV": 11.16, "below_conduction_band_eV": 2.39}, {"charges": "0/-1", "above_valence_band_eV": 11.83, "below_conduction_band_eV": 1.71}, {"charges": "-1/-2", "above_valence_band_eV": 12.53, "below_conduction_band_eV": 1.02}, {"charges": "-2/-3", "above_valence_band_eV": 12.72, "below_conduction_band_eV": 0.83}]}, "structure": {"cell": {"a": 11.526, "b": 5.476, "c": 8.376, "beta": 97.25}, "sites": [["Na", "2a", 0, 0, 0], ["Na", "4i", 0.164, 0, 0.4278], ["Na", "4i", 0.2777, 0, 0.8456], ["Hf", "4i", 0.4268, 0, 0.2558], ["F", "2d", 0, 0.5, 0.5], ["F", "8j", 0.0619, 0.2618, 0.2498], ["F", "8j", 0.1337, 0.2741, 0.9303], ["F", "8j", 0.1814, 0.2624, 0.6429]], "relaxed_in": "r²SCAN", "starting_structure": "a measured one from the Crystallography Open Database"}, "ground_state": {"method": "r²SCAN", "program": "our DFT code", "energy_above_hull_meV_per_atom": 0, "magnetic_order": "none"}, "notes_on_the_results": {"notes": ["Charges from +2 to −4 were calculated, in a supercell of 60 atoms whose images lie 9.9 Å apart. There, at one mean-value k-point, away from Γ, VASP relaxed 32 defect structures with PBEsol, and then, with r²SCAN, the best at each charge that the defect held. A relaxation stops, often at its first step in the second functional, once it is predicted to gain under 4 meV more in the first or 8 meV in the second, and that gain is counted. One that runs out of steps may have up to 50 meV left. The size correction (after Kumagai and Oba) uses a static permittivity of 5.8 to 6.8 by axis. Of three sites it is on the one that is lowest at a charge of +2, by 0.11 and 0.69 eV in PBEsol. Its other charges were started only there, and on another site its levels may differ.", "VASP then ran DD-RSH-CAM on seven of the defect's structures and on the perfect cell, with the atoms held. Those are the states that were stable in r²SCAN or might become so, and the hybrid hasn't tested any other charge. The valence-band top is the perfect cell's highest level, moved by r²SCAN's step from its k-point to the true top, and the gap of 13.5 eV is DD-RSH-CAM's by our DFT code. These values leave out spin–orbit coupling, which hardly changes the ground state's gap. DD-RSH-CAM's share of exact exchange falls from 100% at short range to 50% at long range, which is the inverse of the crystal's electronic permittivity, and is half way between at 0.3 Å. Where a band edge is made of d levels whose shell isn't full, DD-RSH-CAM's gap can be far too wide: by 1 to 3 eV in the monoxides from MnO to NiO (Liu et al., 2020, J. Phys.: Condens. Matter 32, 015502). In our tests it is 0.7 eV too wide in TiO₂, whose shell is empty, and in LiCoO₂, whose cobalt has no moment, it is 6.5 eV where HSE06 gives 4.2.", "As the Fermi level rises through the gap, the defect's charge goes from +2 to +1, then 0, then −1, then −2, then −3. (+2/+1) lies 10.59 eV above the valence-band top and 2.96 eV below the conduction-band bottom. (+1/0) lies 11.16 eV above the valence-band top and 2.39 eV below the conduction-band bottom. (0/−1) lies 11.83 eV above the valence-band top and 1.71 eV below the conduction-band bottom. (−1/−2) lies 12.53 eV above the valence-band top and 1.02 eV below the conduction-band bottom. (−2/−3) lies 12.72 eV above the valence-band top and 0.83 eV below the conduction-band bottom.", "Counting from the valence-band top, the study from r²SCAN's energies, in HSE06's gap of 9.0 eV, has (+2/+1) at 7.07 eV; (+1/0) at 7.67 eV; (0/−1) at 8.40 eV; (−1/−2) at 8.91 eV. That puts (+2/+1) 1.96 eV, (+1/0) 1.36 eV, (0/−1) 0.62 eV and (−1/−2) 0.11 eV below HSE06's conduction-band bottom.", "At a charge of +2, it has 8 F at 2.34 to 2.44 Å, where Na had 8 F at 2.28 to 2.56 Å. At a charge of +1, with one unpaired electron and 52% of the atoms' spin on one Pr, it has 8 F at 2.37 to 2.54 Å, where Na had 8 F at 2.28 to 2.56 Å. At a charge of 0, it has 8 F at 2.39 to 2.60 Å, where Na had 8 F at 2.28 to 2.56 Å. At a charge of −1, with one unpaired electron and 60% of the atoms' spin on one Pr, it has 8 F at 2.44 to 2.76 Å, where Na had 8 F at 2.28 to 2.56 Å, and lies 0.3 Å off the site, and one F atom has moved 1.2 Å off its site. At a charge of −2, it has 8 F at 2.44 to 2.89 Å, where Na had 8 F at 2.28 to 2.56 Å, and lies 0.4 Å off the site, and one F atom has moved 1.4 Å off its site.", "At a charge of +2, DD-RSH-CAM leaves a force of 0.9 eV/Å, net of any in the perfect cell, on an atom, so that state might gain up to some tenths of an eV by relaxing.", "In r²SCAN another spin lay about as low at a charge of −2. The hybrid wasn't run with that spin, so such a charge may be more stable than it seems here.", "The charge −2 is stable by only 0.10 eV, which is within this method's error, so it may not be stable at all. In the study in r²SCAN, the last electron at a charge of −1, −2 and −3 is bound hardly more deeply, if at all, than one that traps itself in the perfect crystal, which gains 1.27 eV with its self-interaction avoided. So it may belong or pass to the host, and those charges may not be stable."]}, "run_times": {"this_property": ["Our DFT code, r²SCAN DFPT permittivity and Born charges with their ground state (20 atoms, 36 k-points, further k-points of its own for the field's response): 16 s on 16 vCPUs (AMD EPYC).", "Our DFT code, RPA@r²SCAN dielectric matrix at one q-point with its ground state (20 atoms, 3 k-points, 1,094 empty bands, 150 eV screening cutoff): 17 s on 16 vCPUs (Intel Xeon).", "Our DFT code, DD-RSH-CAM single point (20 atoms, 30 k-points): 88 s on 16 vCPUs (Intel Xeon).", "Our DFT code, DD-RSH-CAM's screened stand-in single point with band energies (20 atoms, 30 k-points, bands at 2 k-points): 1.8 min on 16 vCPUs (Intel Xeon).", "Our DFT code, r²SCAN single point (20 atoms, 36 k-points): 10 s on 4 vCPUs (Intel Xeon).", "Our DFT code, HSE06 single point with band energies (20 atoms, 30 k-points, bands at 2 k-points): 86 s on 16 vCPUs (Intel Xeon).", "Our DFT code, r²SCAN single point with band energies (20 atoms, 72 k-points, bands at 4 k-points): 13 s on 4 vCPUs (Intel Xeon).", "Our DFT code, r²SCAN DFPT Γ-point phonons, permittivity and Born charges with their ground state (20 atoms, 36 k-points, further k-points of its own for the field's response): 45 s on 16 vCPUs (Intel Xeon).", "pydefect, finite-size charge corrections, 39 runs: 2 to 3 s each on 4 vCPUs (AMD EPYC), summing to 81 s.", "Its runs, timed or not, include those on the perfect crystal, and the semilocal search for the defect's structures."]}}